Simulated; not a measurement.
{"formula": "TbVO4", "space_group": "I4_1/amd", "property": "the elastic constants, and the bulk, shear and Young's moduli", "method": {"name": "small strains, starting from the crystal as relaxed in RPBE", "program": "our DFT code", "run_in": "RPBE", "as_run": ["Our DFT code strained the relaxed crystal, in RPBE."], "in_general": "The cell is strained slightly along each independent direction, its atoms are relaxed, and the elastic constants are read from the stresses, in the ground state's own method and magnetic order. The moduli are Hill's means for a dense polycrystal at 0 K. They say how a perfect crystal gives at first, and nothing of when it yields or breaks. Our DFT code, VASP or ABINIT gives the forces and stresses, and our own scripts fit the constants to them. Outside our DFT code they also relax the atoms, and they correct VASP's stress for its cutoff.", "caveats": ["Our PAW files hold the 4f electrons of Tb in the core, as those of a trivalent ion, so its 4f moments and levels are left out unless a method treats that shell by name."]}, "notes": ["Our DFT code strained the relaxed crystal, in RPBE."], "caution": "Some of these results are doubtful; see the notes after them.", "structure": {"origin_choice": 2, "cell": {"a": 7.309, "c": 6.375}, "sites": [["Tb", "4a", 0, 0.75, 0.125], ["V", "4b", 0, 0.25, 0.375], ["O", "16h", 0, 0.0679, 0.2021]], "relaxed_in": "RPBE", "starting_structure": "a measured one from the Crystallography Open Database"}, "values": {"bulk_modulus_in_GPa": 113, "shear_modulus_in_GPa": 46, "Young's_modulus_in_GPa": 121}, "notes_on_the_results": {"notes": ["Elastic constants in GPa (atoms relaxed under strains of about 1%, x along a and y in the plane of a and b): C₁₁ = 198, C₁₂ = 36.5, C₁₃ = 75.3, C₃₃ = 276, C₄₄ = 42.4, C₆₆ = 18.1.", "A polycrystal, by Hill's mean: bulk modulus 113 GPa, shear modulus 45.9 GPa, Young's modulus 121 GPa, Poisson's ratio 0.32. The crystal is so anisotropic that the mean is only a rough guide, since Reuss's and Voigt's bounds put the shear modulus between 39.1 and 52.8 GPa."]}, "run_times": {"this_calculation": ["Our DFT code, RPBE relaxation in a fixed cell for the elastic constants, 2 runs (12 atoms, 5×5×5 k-mesh, 6 steps): 13 s each on 16 vCPUs (AMD EPYC).", "Our DFT code, RPBE relaxation in a fixed cell for the elastic constants, 2 runs (12 atoms, 5×5×5 k-mesh): 11 s (3 steps) and 13 s (4 steps) on 4 vCPUs (AMD EPYC).", "Together these used 8.5 vCPU-minutes."]}}